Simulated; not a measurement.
{"formula": "Sc2FeSi2", "space_group": "C2/m", "property": "band gap", "method": {"name": "HSE06, without phonons or spin–orbit coupling", "program": "dft", "known_error": "In our tests HSE06 closed several narrow gaps, of up to 0.3 eV, and an optical one of 0.75 eV. A zero can also be false where the real crystal has a lower symmetry."}, "notes": ["The remaining notes are on the crystal's structure and ground state.", "r²SCAN can give a metal moments that are too large, or that the real one lacks, and can choose the wrong order."], "caution": "The crystal's structure or ground state is in some doubt; see the notes after the results.", "structure": {"cell": {"a": 9.895, "b": 3.986, "c": 9.471, "beta": 118.22}, "sites": [["Sc", "4i", 0.0028, 0, 0.3282], ["Sc", "4i", 0.1859, 0, 0.1066], ["Fe", "4i", 0.274, 0, 0.633], ["Si", "4i", 0.3557, 0, 0.4348], ["Si", "4i", 0.4893, 0, 0.1219]], "relaxed_in": "r²SCAN", "starting_structure": "a calculated one from the Materials Project"}, "values": {"band_gap_eV": 0.0}, "ground_state": {"method": "r²SCAN", "program": "dft", "energy_above_hull_meV_per_atom": 0, "band_gap_eV": 0.0, "magnetic_order": "antiferromagnetic"}, "notes_on_the_results": {"notes": ["The remaining notes are on the crystal's structure and ground state.", "In its magnetic order, a distortion shifts atoms by up to 0.03 Å, which is averaged out in the structure that is given."]}, "run_times": {"this_property": ["HSE06 single point with band energies (20 atoms, 56 k-points, bands at 11 k-points, spin-polarised): 48 min on 32 vCPUs (Intel Xeon).", "HSE06 single point (20 atoms, 56 k-points, spin-polarised): 7.5 min on 32 vCPUs (Intel Xeon).", "Together these used 30 vCPU-hours."]}}